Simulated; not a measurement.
{"step": "Ni(Me-amd)2* → Ni(CH3NC(CH3)NCH2)(Me-amd)* + H*", "abbreviations": {"Me-amd": "N,N'-dimethylacetamidinate, C4H9N2"}, "face": "NiSi(111)", "about": "Part of a network of reactions for the thermal atomic layer deposition of NiSi on itself. The slab was cut from the crystal at rev-vdW-DF2's lattice (a = 5.156, b = 3.364, c = 5.600 Å), and is 8.2 Å thick, with its lowest 57% of atoms held and Ni and Si outermost. In rev-vdW-DF2 it had the lowest surface energy, by only 1 to 3%, of 39 endings of 9 low-index faces that aren't polar, each in its smallest cell, at chemical potentials midway between those of the film's equilibria with its two neighbouring solids. In rev-vdW-DF2's tests of this slab with Cl, CO and an adatom, a finer k-mesh than the energies' moved an energy of adsorption by up to 0.01 eV (0.8%), a wider cell (where the site was the same) by 0.009 eV (0.7%), and more held layers by 0.03 eV (2.3%), where the percentages are of those energies' mean size.", "method": "Plane-wave PAW DFT in our DFT code. rev-vdW-DF2 made the structures and vibrations, from starts that learned potentials proposed, and r²SCAN+rVV10, optB88-vdW and RPBE are single points on those structures. optB88-vdW is close kin to rev-vdW-DF2, so their agreement shows little, and RPBE has no dispersion, so it binds large fragments too weakly. A star marks what is adsorbed. Each fragment is alone in its cell on a clean face, where a film that grows is crowded and rough. Energies are electronic, with no zero-point energy unless they say so. The slab is Ni56Si64, with its lowest 68 atoms held, in a cell of 1.54 nm² by 27.5 Å, with a dipole correction. Its k-mesh is 2×2 shifted for structures and 3×3 shifted for energies, which are extrapolated from a Gaussian smearing of 0.2 eV. Each energy had a search for lower electronic states. rev-vdW-DF2's also tested for a magnet, and the other methods have spin only where it found one. Wavenumbers are with the slab held still, so by the reduced mass the stretch of a bond to one of its atoms is too low, by up to about half where that atom is much the lighter. Reactants and products are each at their lowest found, and apart, from runs that aren't among those timed here. For a metal complex that any cycle doses, a whole silane, H2, O2, O3 and N2O, that is only among the forms in which it lands from the gas. Free molecules and solids were relaxed in rev-vdW-DF2 too, in cells and meshes of their own, and each method has one cutoff for them and the slab. Atoms count as bonded within 1.22 times the sum of their covalent radii plus 0.1 Å, and hollows of different stacking aren't told apart.", "search": "The learned potential PET-MAD began 18 scans and 40 guesses with the bonds half made, and refined the lowest, which it also tried at 24 other places. Another learned potential climbed from 32 copies of the lowest tops. DFT tried 2 of the lowest paths, and a lower one may exist. Moves between sites and conformers are taken to be faster than the step. One calculator jumped between all these structures, which is the likely cause of any warning on its trajectory's energy.", "known_errors": ["Against 15 barriers of small molecules on Ru, Rh, Ir and NiAl, derived from measurements (three are those of functionals that match molecular beams, one of them RPBE), the mean absolute error was 0.41 eV (46% of the mean size) in rev-vdW-DF2, 0.50 (55%) in r²SCAN+rVV10, 0.35 (39%) in optB88-vdW and 0.16 (18%) in RPBE. On average rev-vdW-DF2 put the 7 from the gas 0.56 eV (77%) too low, the 5 splittings on the surface 0.29 eV (31%) too low and the 3 recombinations 0.28 eV (22%) too high. In rev-vdW-DF2, 29 differences between them of over 0.2 eV (0.87 on average) were 58% off, and 86% had the right sign. So rev-vdW-DF2 missed our pass mark (0.2 eV and 25%, with differences under 50% off and 85% right in sign). RPBE met it. Trends between faces are barely tested. No measured case had a halogen, a precursor or a large ligand, or was on Mo or a silicide.", "In all 26 whole reactions that were checked against tabulated enthalpies (of metal halides, carbonyls and RuO₄), all four methods put the way from the gaseous precursor to the film too far uphill, by a mean 1.6 to 1.9 eV a molecule (47% to 57% of the mean size). Their spread doesn't show this error, and how it's shared among the steps is unknown.", "A random 162 steps were searched again on PET-MAD alone, about three times as hard and from another seed. In rev-vdW-DF2 its top was over 0.1 eV lower (about 14% of a typical barrier) in 24, and that much higher in 11. Only 10 of the lower ones were converged saddles that lead to the products, and those were at most 0.5 eV lower.", "As a test of the program alone, VASP made r²SCAN+rVV10 single points on the same structures for 1099 steps of smaller fragments without spin. Its barriers differed from our DFT code's by a mean 0.004 eV (0.6% of their mean size), and by at most 0.03."], "outcome": "The top is a saddle that was converged on DFT's forces, with a negative curvature along its mode. DFT relaxations from its two sides gave the structures before and after it. Those could stop at 0.05 eV/Å, so either may be a shelf and no true minimum.", "top_above_the_reactants_eV": {"rev-vdW-DF2": 1.41, "r²SCAN+rVV10": 1.48, "optB88-vdW": 1.42, "RPBE": 1.4, "range": "0.08 eV, 6% of their mean size (0.07 eV without RPBE)"}, "top_above_the_free_molecule_eV": {"rev-vdW-DF2": -3.47, "r²SCAN+rVV10": -3.86, "optB88-vdW": -3.54, "RPBE": -0.96, "range": "2.90 eV, 98% of their mean size (0.39 eV without RPBE)", "signs": "agree"}, "reaction_energy_eV": {"rev-vdW-DF2": -1.02, "r²SCAN+rVV10": -1.19, "optB88-vdW": -1.0, "RPBE": -1.09, "range": "0.19 eV, 18% of their mean size (0.19 eV without RPBE)", "signs": "agree"}, "rates": {"about": "By transition-state theory, at kT/h over the highest in free energy of the top and the two sides, with no tunnelling, diffusion or count of equivalent paths. Where two fragments meet, a constant is per site, and is to be multiplied by both coverages. The adsorbate's atoms vibrate harmonically on a rigid slab, with imaginary modes and those under 50 cm⁻¹ raised to that, which understates the entropy of what is loosely bound.", "°C": [200, 300, 400], "forward": {"rev-vdW-DF2_zero_point_change_to_the_top_eV": -0.15, "rev-vdW-DF2_prefactor_over_the_top_at_300_°C_per_s": "1.7e+12", "log10_rate_constant_per_s": {"rev-vdW-DF2": [-1.2, 1.2, 2.8], "r²SCAN+rVV10": [-2.0, 0.5, 2.3], "optB88-vdW": [-1.4, 1.0, 2.7], "RPBE": [-1.2, 1.2, 2.9], "range": [0.8, 0.7, 0.6], "range_without_RPBE": [0.8, 0.7, 0.5]}}, "backward": {"rev-vdW-DF2_zero_point_change_to_the_top_eV": -0.03, "rev-vdW-DF2_prefactor_over_the_top_at_300_°C_per_s": "1.6e+12", "log10_rate_constant_per_s": {"rev-vdW-DF2": [-13.3, -8.9, -5.7], "r²SCAN+rVV10": [-15.9, -11.0, -7.5], "optB88-vdW": [-13.3, -8.8, -5.7], "RPBE": [-14.1, -9.5, -6.2], "range": [2.6, 2.2, 1.8], "range_without_RPBE": [2.6, 2.2, 1.8]}}, "from_the_gas": {"about": "Of an ideal gas that is trapped at every collision, and then either leaves or takes this step, on 15 sites a nm².", "collisions_per_site_and_s_at_10_Pa": [5300.0, 4800.0, 4500.0], "log10_chance_per_collision": {"rev-vdW-DF2": [0.0, 0.0, 0.0], "r²SCAN+rVV10": [0.0, 0.0, 0.0], "optB88-vdW": [0.0, 0.0, 0.0], "RPBE": [-0.1, -1.4, -2.6], "range": [0.1, 1.4, 2.6], "range_without_RPBE": [0.0, 0.0, 0.0]}}}, "in_rev-vdW-DF2": {"apart": {"Ni(Me-amd)2*": "Ni to 3 Si; N to 1 Si (×2)", "Ni(CH3NC(CH3)NCH2)(Me-amd)*": "Ni to 2 Ni and 3 Si; C to 1 Si; N to 1 Si (×2); N to 1 Ni", "H*": "H to 1 Si"}, "along_the_path": {"before": {"eV_against_the_top_on_the_structures_mesh": -1.4, "parting_C13–H15_Å": 1.11, "bonded": "Ni to 3 Si; N to 1 Si (×2)"}, "top": {"eV_against_the_top_on_the_structures_mesh": 0.0, "parting_C13–H15_Å": 1.92, "bonded": "Ni to 3 Si; N to 1 Si (×2); H to 1 Si"}, "after": {"eV_against_the_top_on_the_structures_mesh": -1.39, "parting_C13–H15_Å": 2.92, "bonded": "Ni to 3 Si; N to 1 Si (×2); C to 1 Si; H to 1 Si"}}, "at_the_top": {"bonds_to_the_slab_Å": {"Ni1–Si(s)": [2.22, 2.26, 2.48], "N12–Si(s)": [1.99], "H15–Si(s)": [1.55], "N27–Si(s)": [1.81]}, "own_bonds_Å": {"Ni1–N6": 1.92, "C2–N6": 1.46, "N6–C7": 1.31, "C7–C8": 1.5, "C7–N12": 1.39, "N12–C13": 1.33, "Ni1–N21": 2.0, "C17–N21": 1.46, "N21–C22": 1.31, "C22–C23": 1.51, "C22–N27": 1.38, "N27–C28": 1.48}, "bader_charge_e": -1.6, "bader_charges_e": {"Ni1": 0.05, "C2": 0.32, "N6": -1.09, "C7": 0.99, "C8": 0.02, "N12": -1.36, "C13": 0.47, "C17": 0.31, "N21": -1.11, "C22": 1.0, "C23": 0.01, "N27": -1.4, "C28": 0.31}, "work_function_eV": {"clean": 4.92, "with_it": 3.21}, "largest_move_of_a_slab_atom_Å": 0.44, "wavenumbers_cm-1": "435i 37 72 75 91 114 124 147 157 168 178 184 189 208 213 220 230 241 260 261 288 294 307 335 379 389 392 407 441 506 510 552 556 599 607 649 756 806 822 830 972 973 994 1002 1021 1056 1064 1077 1088 1104 1105 1114 1141 1144 1269 1302 1312 1347 1354 1375 1386 1404 1409 1416 1421 1426 1434 1437 1441 1444 1454 1457 1467 1538 1556 1727 2882 2906 2911 2930 2938 2941 2970 2990 3000 3003 3008 3013 3049 3054 3058 3058 3164", "structure_Å": "Ni1 0.00 0.00 1.00; C2 0.81 -1.32 3.49; H3 0.10 -1.03 4.28; H4 1.74 -1.69 3.96; H5 0.38 -2.14 2.90; N6 1.10 -0.22 2.57; C7 2.06 0.61 2.89; C8 2.66 0.65 4.27; H9 3.60 0.07 4.32; H10 1.97 0.24 5.01; H11 2.89 1.69 4.56; N12 2.53 1.50 1.94; C13 3.75 2.00 2.12; H14 4.11 2.74 1.41; H15 4.64 0.43 1.46; H16 4.30 1.85 3.05; C17 -2.17 0.64 2.82; H18 -3.19 0.88 2.46; H19 -1.55 1.52 2.65; H20 -2.22 0.44 3.91; N21 -1.60 -0.50 2.10; C22 -2.09 -1.69 2.34; C23 -3.23 -1.86 3.31; H24 -2.90 -1.76 4.36; H25 -3.71 -2.84 3.19; H26 -3.99 -1.09 3.13; N27 -1.55 -2.83 1.78; C28 -1.60 -4.04 2.61; H29 -1.43 -3.79 3.67; H30 -0.80 -4.72 2.29; H31 -2.56 -4.59 2.52; Si(s) -1.37 0.74 -0.64; Si(s) 1.69 1.59 0.13; Si(s) 1.45 -1.02 -0.33; Si(s) 4.67 -0.11 0.01; Si(s) -1.18 -3.10 0.03"}}, "notes": ["Whatever has over nine atoms other than H is in a wider cell than the rest. Each energy is taken against its own cell's clean slab."], "run_times": ["a search for a fragment's poses with the learned potential PET-MAD (151 atoms): 2,340 s on 16 vCPUs (Intel Xeon).", "a search for a step's saddles with the learned potential PET-MAD (151 atoms): 2,033 s on 16 vCPUs (AMD EPYC).", "rev-vdW-DF2 search for a saddle and its ends in our DFT code, with the learned potential PET-MAD choosing the steps, 2 runs (151 atoms): 1,456 to 1,602 s each on 16 vCPUs (AMD EPYC, Intel Xeon).", "rev-vdW-DF2 relaxation of a slab in our DFT code (120 atoms): 55 s on 16 vCPUs (AMD EPYC).", "rev-vdW-DF2 single point on a slab in our DFT code, with a search for lower electronic states, 3 runs (120 to 151 atoms): 36 to 770 s each on 16 vCPUs (AMD EPYC).", "r²SCAN+rVV10 single point on a slab in our DFT code, with a search for lower electronic states, 2 runs (120 to 151 atoms): 214 to 313 s each on 16 vCPUs (AMD EPYC).", "optB88-vdW single point on a slab in our DFT code, with a search for lower electronic states, 2 runs (120 to 151 atoms): 69 to 111 s each on 16 vCPUs (AMD EPYC).", "RPBE single point on a slab in our DFT code, with a search for lower electronic states, 2 runs (120 to 151 atoms): 54 to 71 s each on 16 vCPUs (AMD EPYC).", "searches for saddles and their ends with a learned potential, and not DFT (151 atoms): 31 s on one shared H100.", "rev-vdW-DF2 force constants of an adsorbate by finite differences in our DFT code, 6 runs (151 atoms): 855 to 1,383 s each on 16 vCPUs (AMD EPYC, Intel Xeon)."]}